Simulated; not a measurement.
{"formula": "SrAuScS3", "space_group": "Pnma", "property": "band gap", "method": {"name": "HSE06, without phonons or spin–orbit coupling, but for the values that name the coupling", "program": "dft", "known_error": "In our tests on 27 semiconductors to which it gave under 1 eV, HSE06 missed the measured gap by 0.2 eV on average."}, "notes": ["The change that spin–orbit coupling makes to the gap is from HSE06 made self-consistent with it.", "The remaining notes are on the crystal's structure and ground state.", "The ground state's two gaps alone don't show whether spin–orbit coupling has inverted the bands."], "values": {"band_gap_eV": 0.83, "gap_type": "direct", "valence_top_at": "Γ", "conduction_bottom_at": "Γ", "least_direct_gap_eV": 0.83, "band_gap_with_spin_orbit_eV": 0.79, "least_direct_gap_with_spin_orbit_eV": 0.79}, "structure": {"cell": {"a": 13.314, "b": 3.891, "c": 10.046}, "sites": [["Sr", "4c", 0.2349, 0.25, 0.0572], ["Au", "4c", 0.0207, 0.25, 0.9], ["Sc", "4c", 0.0097, 0.25, 0.3314], ["S", "4c", 0.0967, 0.25, 0.5589], ["S", "4c", 0.3694, 0.25, 0.7502], ["S", "4c", 0.3669, 0.25, 0.3544]], "relaxed_in": "r²SCAN", "starting_structure": "a calculated one from the Open Quantum Materials Database"}, "ground_state": {"method": "r²SCAN", "program": "dft", "energy_above_hull_meV_per_atom": 105, "band_gap_eV": 0.29, "band_gap_with_spin_orbit_eV": 0.25, "magnetic_order": "none"}, "run_times": {"this_property": ["HSE06 single point with band energies, 4 runs (24 atoms): from 26 s (24 k-points, bands at 5 k-points) to 61 s (24 k-points, bands at 2 k-points) on 32 vCPUs, summing to 3.4 min.", "HSE06 single point with band energies, 2 runs (24 atoms, 10 k-points): 19 s (bands at 2 k-points) and 41 s (bands at 5 k-points) on 16 vCPUs.", "HSE06+SOC single point (24 atoms, 24 k-points): 1.9 min on 32 vCPUs (AMD EPYC).", "HSE06+SOC single point with band energies (24 atoms, 24 k-points, bands at 5 k-points): 3.2 min on 32 vCPUs (AMD EPYC).", "Together these used 4.8 vCPU-hours."]}}